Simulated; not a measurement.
{"formula": "TlCrP2Se7", "space_group": "C2", "property": "band gap", "method": {"name": "HSE06, without phonons or spin–orbit coupling, but for the values that name the coupling", "program": "dft", "known_error": "In our tests on 44 magnetic insulators of 3d metals, HSE06 missed the measured gap, mostly an edge of absorption, by 0.7 eV on average, and was usually too wide."}, "notes": ["Whether the gap is direct is judged in the zone of the magnetic cell, which is twice as large as the crystal's primitive cell and folds its bands.", "HSE06 can open a false gap in a magnetic chalcogenide, pnictide or intermetallic compound of V, Cr, Fe, Co or Ni that is really a metal, or make a real gap far too wide: in one of our tests three times the measured one.", "That is with the moments along c, and is only an estimate, since a magnet's band edges may be other states in the two methods.", "The remaining notes are on the crystal's structure and ground state.", "r²SCAN+rVV10 can choose the wrong magnetic order, or give one to a crystal that really has none."], "structure": {"cell": {"a": 9.03, "b": 10.08, "c": 6.469, "beta": 97.59}, "sites": [["Tl", "2a", 0, 0, 0], ["Cr", "2b", 0, 0.6034, 0.5], ["P", "4c", 0.2022, 0.2559, 0.5796], ["Se", "2b", 0, 0.1178, 0.5], ["Se", "4c", 0.1463, 0.4348, 0.7409], ["Se", "4c", 0.1573, 0.6259, 0.2065], ["Se", "4c", 0.1779, 0.7741, 0.6914]], "relaxed_in": "r²SCAN+rVV10", "starting_structure": "a calculated one from the Open Quantum Materials Database"}, "values": {"band_gap_eV": 2.16, "gap_type": "indirect", "least_direct_gap_eV": 2.19, "band_gap_with_spin_orbit_eV": 2.09}, "ground_state": {"method": "r²SCAN+rVV10", "program": "dft", "energy_above_hull_meV_per_atom": 11, "band_gap_eV": 1.57, "band_gap_with_spin_orbit_eV": 1.49, "magnetic_order": "antiferromagnetic"}, "notes_on_the_results": {"notes": ["The gap with spin–orbit coupling is HSE06's, less the 0.07 eV that the coupling takes from the gap in r²SCAN+rVV10 on this structure."]}, "run_times": {"this_property": ["HSE06 single point with band energies (22 atoms, 12 k-points, bands at 8 k-points, spin-polarised): 3.0 min on 16 vCPUs (Intel Xeon)."]}}